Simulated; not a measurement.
{"formula": "Li4MnTiW2O12", "space_group": "P1", "property": "relaxed structure and formation energy", "method": {"name": "r²SCAN+U (U = 1.7 eV on Mn, 1.4 eV on Ti and 3 eV on W)", "program": "dft", "known_error": "On oxides and halides with a U in our tests, it missed measured formation enthalpies by 0.03 eV per atom and volumes by 1% on average. Its competing phases and elements may have used any of our builds. Put on one zero, their energies agreed within 0.13 meV per atom in nine of ten, but about one magnetic run in fifty ended in another state."}, "notes": ["A learned potential took the relaxation's first steps, and DFT finished it. No distortion of lower symmetry was looked for, except any that an order of spins or orbitals brings, so the crystal may be unstable against one.", "The values with spin–orbit coupling rest on a further run, with no atom moved and the spins started along c. All the others leave it out.", "The hull is built from a list of measured and predicted phases of these elements, in the same method. Most of those were relaxed by a learned potential and then loosely by DFT, which in a few left the potential's cell as it was.", "The energies of the metals with a U, and of O₂, F₂ and Cl₂, each have a shift that is fitted to measured formation enthalpies.", "A label such as Li1 counts that element's sites, in the structure's order.", "The formation energy is relative to bcc Li, Mn's fitted energy, Ti's fitted energy, W's fitted energy and O₂'s fitted energy.", "Our list of phases has no other structure of this formula, so none was compared.", "The relaxed crystal is itself among the listed phases, one from the Materials Project.", "The formation energy isn't corrected for spin–orbit coupling.", "In our tests on oxides, the gap in r²SCAN with a U missed measured ones by 0.5 eV on average, and was about as often too wide as too narrow.", "r²SCAN+U can choose the wrong magnetic order, or give one to a crystal that really has none."], "values": {"formation_energy_eV_per_atom": -2.397, "energy_above_hull_meV_per_atom": 36, "band_gap_eV": 2.02, "density_g_per_cm3": 5.9, "volume_Å3_per_atom": 9.71, "magnetic_order": "antiferromagnetic", "kind_of_order_is_decided_in_this_method": true, "net_moment_μB_per_formula_unit": 0.0, "band_gap_with_spin_orbit_eV": 2.0, "dimensions_of_bonding": 3, "is_polar": true, "nearest_neighbours_Å": {"W–O": 1.82, "Ti–O": 1.84, "Mn–O": 1.85, "Li–O": 1.98}, "neighbours": {"Li1 and Li3": "6 O at 2.00 to 2.28 Å [LiO₆ octahedron, uneven bonds, angles 72 to 112°]", "Li2": "6 O (3 at 1.98 to 1.99 and 3 at 2.24 to 2.29 Å) [LiO₆ octahedron, uneven bonds, angles 73 to 114°]", "Li4": "6 O at 2.01 to 2.21 Å [LiO₆ octahedron, angles 74 to 111°]", "Mn": "6 O (3 at 1.85, 2 at 1.98 and 1 at 2.00 Å) [MnO₆ octahedron, angles 85 to 96°]", "Ti": "6 O (3 at 1.84 to 1.85 and 3 at 2.07 to 2.09 Å) [TiO₆ octahedron, uneven bonds, angles 81 to 99°]", "W1 and W2": "6 O at 1.82 to 2.02 Å [WO₆ octahedron, uneven bonds, angles 82 to 98°]", "O1, O3 and O8": "1 Ti at 1.84 to 1.85 Å, 1 W at 1.99 to 2.02 Å and 2 Li at 1.98 to 2.22 Å", "O2, O7, O9 and O10": "1 Mn at 1.85 to 1.98 Å, 1 W at 1.87 to 2.01 Å and 2 Li at 1.99 to 2.23 Å", "O4": "1 W at 1.82 Å, 2 Li at 2.03 and 2.29 Å and 1 Ti at 2.09 Å", "O5 and O6": "1 W at 1.86 Å, 1 Mn at 1.98 to 2.00 Å and 2 Li (1 at 2.01 to 2.02 and 1 at 2.25 to 2.28 Å)", "O11 and O12": "1 W at 1.83 Å, 2 Li at 2.02 to 2.27 Å and 1 Ti at 2.07 to 2.09 Å"}, "shortest_distances_of_other_pairs_Å": {"Li–W": 2.84, "Li–Mn": 2.89, "Li–Ti": 2.98, "Li–Li": 3.54, "Ti–W": 3.62, "Mn–W": 3.64}, "lowest_mixture_of_other_formulas": [{"formula": "Li2WO4", "space_group": "I4_1/amd", "share_of_atoms": 0.42, "formation_energy_eV_per_atom": -2.369, "structure_is_from": "the Materials Project"}, {"formula": "Li2W2O7", "space_group": "P-1", "share_of_atoms": 0.22, "formation_energy_eV_per_atom": -2.312, "structure_is_from": "the Materials Project"}, {"formula": "Li4Mn5O12", "space_group": "C2/c", "share_of_atoms": 0.21, "formation_energy_eV_per_atom": -2.07, "structure_is_from": "the Materials Project"}, {"formula": "TiO2", "space_group": "I4_1/amd", "share_of_atoms": 0.15, "formation_energy_eV_per_atom": -3.301, "structure_is_from": "the Materials Project"}], "energy_above_that_mixture_meV_per_atom": 36}, "structure": {"cell": {"a": 5.016, "b": 5.314, "c": 7.309, "alpha": 85.46, "beta": 90, "gamma": 90}, "sites": [["Li", "1a", 0, 0, 0], ["Li", "1a", 0.0005, 0.0095, 0.5147], ["Li", "1a", 0.5011, 0.5083, 0.0056], ["Li", "1a", 0.5011, 0.4896, 0.5072], ["Mn", "1a", 0.5029, 0.0739, 0.7921], ["Ti", "1a", 0.9982, 0.5582, 0.286], ["W", "1a", 0.5006, 0.0643, 0.2926], ["W", "1a", 1.001, 0.575, 0.7886], ["O", "1a", 0.1204, 0.5977, 0.0467], ["O", "1a", 0.194, 0.8996, 0.7447], ["O", "1a", 0.1949, 0.2773, 0.3663], ["O", "1a", 0.3117, 0.7822, 0.3682], ["O", "1a", 0.3113, 0.3974, 0.745], ["O", "1a", 0.3825, 0.0929, 0.0508], ["O", "1a", 0.6211, 0.1016, 0.5519], ["O", "1a", 0.6759, 0.4048, 0.2465], ["O", "1a", 0.7006, 0.7893, 0.865], ["O", "1a", 0.8033, 0.2873, 0.8631], ["O", "1a", 0.8176, 0.9127, 0.2452], ["O", "1a", 0.8778, 0.6041, 0.5525]], "relaxed_in": "r²SCAN+U (U = 1.7 eV on Mn, 1.4 eV on Ti and 3 eV on W)", "before_relaxation": {"source": "a calculated one from the Materials Project", "space_group": "P1", "cell": {"a": 5.111, "b": 5.39, "c": 7.425, "alpha": 85.82, "beta": 89.96, "gamma": 90}, "sites": [["Li", "1a", 0, 0, 0], ["Li", "1a", 0.001, 0.0042, 0.5088], ["Li", "1a", 0.5008, 0.5001, 0.0012], ["Li", "1a", 0.5016, 0.4905, 0.5039], ["Mn", "1a", 0.5022, 0.0702, 0.789], ["Ti", "1a", 0.9985, 0.5513, 0.2803], ["W", "1a", 0.502, 0.0589, 0.2897], ["W", "1a", 0.9999, 0.5717, 0.7844], ["O", "1a", 0.1181, 0.5862, 0.0413], ["O", "1a", 0.1931, 0.889, 0.7384], ["O", "1a", 0.1955, 0.2702, 0.356], ["O", "1a", 0.3091, 0.7728, 0.358], ["O", "1a", 0.3123, 0.3876, 0.7395], ["O", "1a", 0.3839, 0.0862, 0.043], ["O", "1a", 0.6194, 0.0929, 0.5438], ["O", "1a", 0.6814, 0.3941, 0.2411], ["O", "1a", 0.7011, 0.7798, 0.8583], ["O", "1a", 0.8021, 0.2771, 0.8576], ["O", "1a", 0.8164, 0.899, 0.2385], ["O", "1a", 0.8812, 0.592, 0.5449]]}}, "notes_on_the_results": {"notes": ["Through its 6 O, each Li shares faces with 0 to 1 Mn, 0 to 1 Ti and 0 to 1 W, edges with 0 to 2 Mn, 0 to 2 Ti and 0 to 3 W, and corners with 6 Li (Li–O–Li 115 to 122°), 0 to 2 Mn, 0 to 2 Ti and 0 to 3 W. Through its 6 O, Mn shares a face with 1 Li, edges with 3 Li, and corners with 3 Li and 6 W. Through its 6 O, Ti shares a face with 1 Li, edges with 3 Li, and corners with 3 Li and 6 W. Through its 6 O, W1 shares a face with 1 Li, edges with 3 Li, and corners with 3 Li, 2 Mn and 4 Ti. Through its 6 O, W2 shares a face with 1 Li, edges with 3 Li, and corners with 3 Li, 4 Mn and 2 Ti.", "The TiO₂ in the mixture lies 8 meV per atom below its usual form, which is in space group P4_2/mnm (COD 9001681).", "Occupations of the d shells' natural orbitals, out of 1 for each spin, with U = 1.7 eV on Mn and 1.4 eV on Ti and 3 eV on W: Mn, majority 0.99 × 3, 0.47 × 2 and minority 0.31 × 2, 0.14, 0.13 × 2; Ti, 0.28 × 2, 0.17 × 3 in both spins; W1, 0.40 × 2, 0.34, 0.33 × 2 in both spins; W2, 0.40, 0.39, 0.34, 0.33 × 2 in both spins.", "Whether the band gap is direct is left open, since the calculated cell, of 40 atoms, is nearly 4 copies of a smaller one, whose bands it folds together."]}, "run_times": {"relaxation_and_ground_state": ["The learned potential PET-OMat, first guess at the structure, which DFT may not use (20 atoms): 14 s on 4 vCPUs (Intel Xeon).", "r²SCAN+U single point, 12 runs (spin-polarised): from 19 s (40 atoms, 16 k-points, light settings) to 90 s (40 atoms, 96 k-points) on 16 vCPUs (Intel Xeon), summing to 7.8 min.", "r²SCAN+U single point, 3 runs (20 atoms, light settings): from 19 s (32 k-points, spin-polarised) to 33 s (36 k-points, spin-polarised) on 4 vCPUs (Intel Xeon), summing to 77 s.", "r²SCAN+U relaxation (20 atoms, 60 k-points, spin-polarised, 8 steps): 42 s on 16 vCPUs (Intel Xeon).", "r²SCAN+U single point with band energies, 4 runs (40 atoms, spin-polarised): from 46 s (16 k-points, bands at 12 k-points) to 4.2 min (96 k-points, bands at 15 k-points) on 16 vCPUs (Intel Xeon), summing to 9.7 min.", "r²SCAN+U+SOC single point with band energies (40 atoms, 16 k-points, bands at 12 k-points): 78 s on 16 vCPUs (Intel Xeon).", "Together these used 5.3 vCPU-hours."]}}